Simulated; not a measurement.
{"formula": "SmYS2I2", "space_group": "Pmm2", "property": "band gap", "method": {"name": "HSE06, without phonons or spin–orbit coupling, but for the values that name the coupling", "program": "our DFT code", "known_error": "In our tests on six semiconductors with 4f electrons in the core, HSE06's gap was narrower than the measured one, mostly an edge of absorption, by 0.35 eV on average and by up to 0.6."}, "notes": ["HSE06's band edges were sought on its k-mesh, at points where the ground state's bands lie at or near their edges, and where its own levels pointed to a narrower gap. So a place that symmetry doesn't fix is usually taken from those bands, and is only rough.", "Real 4f levels can lie within the gap, and absorb light below it.", "Coordinates of k are in the reciprocal axes of the conventional cell.", "The remaining notes are on the crystal's structure and ground state.", "Sm is calculated as trivalent, with its 4f electrons held in the core, so their moment and levels are left out. Its PAW file is pslibrary's, regenerated with an added f projector that was set by agreement with VASP.", "Sm's empty 4f level may really lie below the conduction band, and narrow the gap.", "The ground state's values with spin–orbit coupling are our DFT code's without it, plus the changes that VASP finds in r²SCAN, since our DFT code can't add it with our PAW files that hold 4f electrons in the core."], "caution": "The crystal's structure or ground state is in some doubt; see the notes after the results.", "values": {"band_gap_eV": 3.49, "gap_type": "indirect", "valence_top_at": "near k = (0, 0.39, 0.5)", "conduction_bottom_at": "Γ", "least_direct_gap_eV": 3.53, "least_direct_gap_at": "Γ", "band_gap_with_spin_orbit_eV": 3.35, "least_direct_gap_with_spin_orbit_eV": 3.35}, "structure": {"cell": {"a": 4.227, "b": 5.383, "c": 9.208}, "sites": [["Sm", "1a", 0, 0, 0], ["Y", "1d", 0.5, 0.5, 0.2493], ["S", "1b", 0, 0.5, 0.06], ["S", "1c", 0.5, 0, 0.1986], ["I", "1b", 0, 0.5, 0.4866], ["I", "1c", 0.5, 0, 0.7557]], "relaxed_in": "r²SCAN+rVV10", "starting_structure": "a calculated one from the Open Quantum Materials Database"}, "ground_state": {"method": "r²SCAN+rVV10", "program": "our DFT code", "energy_above_hull_meV_per_atom": 18, "band_gap_eV": 2.92, "band_gap_with_spin_orbit_eV": 2.78, "magnetic_order_without_4f_moments": "none"}, "notes_on_the_results": {"notes": ["The gap with spin–orbit coupling is HSE06's, less the 0.14 eV that the coupling takes from the gap in VASP's r²SCAN on this structure. That is only an estimate, and may be too wide, since VASP's band edges weren't searched for. The least direct gap with it is estimated in the same way. The coupling can't be added in our DFT code, since our PAW files with 4f electrons in the core are only scalar-relativistic.", "The remaining notes are on the crystal's structure and ground state.", "The ground state's band edges weren't searched for again with spin–orbit coupling, so its gap with that may be too wide."]}, "run_times": {"this_property": ["Our DFT code, HSE06 single point with band energies (6 atoms, 64 k-points, bands at 6 k-points): 2.0 min on 16 vCPUs (Intel Xeon)."]}}